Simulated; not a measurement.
{"formula": "TaN", "space_group": "I4_1md", "property": "band gap under pressure", "method": {"name": "r²SCAN, from cells of slightly less and more volume with the shape and atoms relaxed, at 0 K", "program": "dft", "known_error": "In our tests of r²SCAN on nine mostly stiff crystals without moments, the gap's dE/d ln V was on average 1.0 eV from the measured one and its dE/dP 7 meV per GPa, though a soft crystal's error per GPa can be many times that."}, "notes": ["The slopes leave out spin–orbit coupling, which can change them.", "The remaining notes are on the crystal's structure and ground state.", "With spin–orbit coupling a gap in r²SCAN is usually too narrow, so it needn't be nearer the real one than the gap without."], "caution": "Some of these results are doubtful; see the notes after them.", "structure": {"cell": {"a": 2.901, "c": 10.239}, "sites": [["Ta", "4a", 0, 0, 0], ["N", "4a", 0, 0, 0.4185]], "relaxed_in": "r²SCAN", "starting_structure": "a calculated one from the Alexandria database"}, "values": {"gap_slope_with_pressure_meV_per_GPa": 2.5, "gap_slope_with_log_volume_eV": -0.88, "least_direct_gap_slope_with_log_volume_eV": -0.6, "hydrostatic_bulk_modulus_GPa": 358}, "measured": ["Measured on TaN (P-6m2): bulk modulus 351 GPa (powder, in situ high-pressure X-ray diffraction).", "Measured on TaN (phase not stated): bulk modulus 288 GPa."], "ground_state": {"method": "r²SCAN", "program": "dft", "energy_above_hull_meV_per_atom": 60, "band_gap_eV": 0.75, "band_gap_with_spin_orbit_eV": 0.52, "magnetic_order": "none"}, "notes_on_the_results": {"notes": ["With 2% less and more volume (steps of 0.02 in ln V), and the shape and atoms relaxed, the pressure changes by +7.48 and −6.86 GPa, which is a bulk modulus of 358 GPa. Each 1% of volume changes a by 0.32% and c by 0.36%.", "The r²SCAN gap changes by +18 meV when squeezed and by −18 meV when stretched, so dE/d ln V is −0.88 eV and dE/dP is 2.5 meV per GPa.", "The least direct gap changes by +12 meV when squeezed and by −12 meV when stretched, so its dE/d ln V is −0.60 eV and its dE/dP is 1.7 meV per GPa.", "A slope of under 1 eV in the volume is within the method's error, so even its sign is unsure.", "The remaining notes are on the crystal's structure and ground state.", "The crystal lies 60 meV per atom above another structure of this formula, a measured one (COD 2106407) in space group P-62m.", "At its size, the gap in r²SCAN is typically 20 to 40% too narrow, by our tests, and can be under half the real one."]}, "run_times": {"this_property": ["r²SCAN relaxation in a fixed cell, 5 runs (4 atoms, 972 k-points): from 9 s (2 steps) to 13 s (1 step) on 4 vCPUs (Intel Xeon), summing to 59 s.", "r²SCAN single point with band energies, 3 runs (4 atoms, 512 k-points, bands at 59 k-points): 7 to 8 s each on 4 vCPUs (Intel Xeon), summing to 22 s.", "Together these used 5.4 vCPU-minutes."]}}